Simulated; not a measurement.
{"formula": "YPd4Au2", "space_group": "I4/mmm", "property": "relaxed structure and formation energy", "method": {"name": "r²SCAN", "program": "dft", "known_error": "On alloys and other crystals with few anions or none in our tests, it missed measured formation enthalpies by 0.05 eV per atom and volumes by 1.5% on average. Its competing phases and elements may have used any of our builds. Put on one zero, their energies agreed within 0.13 meV per atom in nine of ten, but about one magnetic run in fifty ended in another state."}, "notes": ["A learned potential took the relaxation's first steps, and DFT finished it. No distortion of lower symmetry was looked for, except any that an order of spins or orbitals brings, so the crystal may be unstable against one.", "The values with spin–orbit coupling rest on a further run, with no atom moved. All the others leave it out.", "The hull is built from a list of measured and predicted phases of these elements, in the same method. Most of those were relaxed by a learned potential and then loosely by DFT, which in a few left the potential's cell as it was.", "In our tests the cohesive energies of 22 transition metals missed by 0.4 eV per atom on average, and a compound carries its elements' errors in proportion.", "The states at the Fermi level are averaged over about 0.1 eV.", "The formation energy is relative to hcp Y (ferromagnetic in r²SCAN, unlike the real metal; the moments lower that metal by about 40 meV per Y atom), fcc Pd (ferromagnetic in r²SCAN, unlike the real metal; the moments lower that metal by about 10 meV per Pd atom) and fcc Au.", "Our list of phases has no other structure of this formula, so none was compared."], "structure": {"cell": {"a": 6.746, "c": 5.43}, "sites": [["Y", "2a", 0, 0, 0], ["Pd", "8h", 0.2985, 0.2985, 0], ["Au", "4d", 0, 0.5, 0.25]], "relaxed_in": "r²SCAN", "before_relaxation": {"source": "a calculated one from the Alexandria database", "space_group": "I4/mmm", "cell": {"a": 6.816, "c": 5.477}, "sites": [["Y", "2a", 0, 0, 0], ["Pd", "8h", 0.299, 0.299, 0], ["Au", "4d", 0, 0.5, 0.25]]}}, "values": {"formation_energy_eV_per_atom": -0.501, "energy_above_hull_meV_per_atom": 72, "cohesive_energy_eV_per_atom": 4.41, "band_gap_eV": 0.0, "states_at_fermi_level_per_eV_per_atom": 0.33, "unenhanced_sommerfeld_coefficient_mJ_per_K2_per_mol_of_atoms": 0.78, "density_g_per_cm3": 12.21, "volume_Å3_per_atom": 17.65, "magnetic_order": "none", "formation_energy_with_spin_orbit_eV_per_atom": -0.51, "band_gap_with_spin_orbit_eV": 0.0, "states_at_fermi_level_with_spin_orbit_per_eV_per_atom": 0.35, "dimensions_of_bonding": 3, "is_polar": false, "nearest_neighbours_Å": {"Au–Au": 2.72, "Pd–Pd": 2.72, "Y–Pd": 2.85}, "neighbours": {"Y": "12 Pd (4 at 2.85 and 8 at 3.33 Å)", "Pd": "4 Pd (2 at 2.72 and 2 at 2.87 Å), 4 Au at 2.78 Å and 3 Y (1 at 2.85 and 2 at 3.33 Å)", "Au": "2 Au at 2.72 Å and 8 Pd at 2.78 Å"}, "shortest_distances_of_other_pairs_Å": {"Y–Au": 3.64}, "lowest_mixture_of_other_formulas": [{"formula": "YPd6Au5", "space_group": "Cmmm", "share_of_atoms": 0.49, "formation_energy_eV_per_atom": -0.391, "structure_is_from": "OQMD"}, {"formula": "Y2Pd5Au", "space_group": "Pbam", "share_of_atoms": 0.327, "formation_energy_eV_per_atom": -0.907, "structure_is_from": "Alexandria"}, {"formula": "YPd6Au2", "space_group": "P4_2/mnm", "share_of_atoms": 0.184, "formation_energy_eV_per_atom": -0.463, "structure_is_from": "Alexandria"}], "energy_above_that_mixture_meV_per_atom": 72}, "notes_on_the_results": {"notes": ["No lower state came from starting with parallel spins."]}, "run_times": {"relaxation_and_ground_state": ["The learned potential PET-MAD, first guess at the structure, which DFT may not use (7 atoms): 11 s on 4 vCPUs (Intel Xeon).", "r²SCAN single point, 5 runs (7 atoms): from 7 s (256 k-points, light settings) to 13 s (9×9×9 k-mesh) on 4 vCPUs (Intel Xeon), summing to 49 s.", "r²SCAN relaxation (7 atoms, 7×7×7 k-mesh, 5 steps): 13 s on 4 vCPUs (Intel Xeon).", "r²SCAN relaxation (7 atoms, 9×9×9 k-mesh, 4 steps): 7 s on 16 vCPUs (AMD EPYC).", "r²SCAN single point with band energies (7 atoms, 7×7×7 k-mesh, bands at 163 k-points): 20 s on 4 vCPUs (Intel Xeon).", "r²SCAN single point with density of states (7 atoms, 6×6×6 k-mesh, 12×12×12 k-mesh for the density of states): 19 s on 4 vCPUs (AMD EPYC).", "r²SCAN+SOC single point with density of states (7 atoms, 6×6×6 k-mesh, 12×12×12 k-mesh for the density of states): 14 s on 16 vCPUs (AMD EPYC).", "Together these used 13 vCPU-minutes."]}}